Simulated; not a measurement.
{"formula": "InAl7N8", "space_group": "Cm", "property": "Seebeck coefficient against doping and temperature", "of": {"carriers": "holes"}, "method": {"name": "Boltzmann equation at a constant relaxation time, on r²SCAN's bands with spin–orbit coupling", "program": "The DFT code and BoltzTraP2 26.3.1"}, "notes": ["BoltzTraP2 interpolated the bands from 205 k-points that symmetry leaves distinct, and misses further points near the edges by about 1 meV.", "Each mass is that of one parabolic band with as many holes and the same conductivity or Seebeck coefficient.", "The values without an axis are for grains of all orientations side by side. In so low a symmetry the axes are the conductivity's principal ones, which are found anew at each doping and temperature.", "While one sign of carrier conducts, the coefficient depends on how the relaxation time changes with energy, and not on its length. The second set of values has scattering in proportion to the density of states, which in doped crystals missed measurements by more, nearly always falling short, and sometimes had the wrong sign.", "Doping only moves the Fermi level in the static crystal's bands, which is crude at 10²¹ per cm³. Phonon drag and polarons are left out, and whether the crystal can be so doped or so heated isn't calculated.", "The remaining notes are on the crystal's structure and ground state.", "The gap in r²SCAN is typically 20 to 30% too narrow, by our tests."], "caution": "Some of these results are doubtful; see the notes after them.", "structure": {"cell": {"a": 10.17, "b": 6.314, "c": 7.463, "beta": 132.77}, "sites": [["In", "2a", 0, 0, 0], ["Al", "2a", 0.0872, 0, 0.6678], ["Al", "2a", 0.5007, 0, 0.0077], ["Al", "2a", 0.5767, 0, 0.6676], ["Al", "4b", 0.2497, 0.2528, 0.5039], ["Al", "4b", 0.3372, 0.2498, 0.1753], ["N", "2a", 0.2086, 0, 0.0022], ["N", "2a", 0.277, 0, 0.6696], ["N", "2a", 0.6919, 0, 0.0059], ["N", "2a", 0.7505, 0, 0.6437], ["N", "4b", 0.0273, 0.2674, 0.1858], ["N", "4b", 0.4389, 0.2528, 0.5055]], "relaxed_in": "r²SCAN", "starting_structure": "an ordered model of a disordered alloy, made by putting other elements into a structure from the Materials Project or the Crystallography Open Database and relaxing it with the learned potential PET-OMat"}, "values": {"net_doping_per_cm3": [1e+18, 1e+19, 1e+20, 1e+21], "seebeck_coefficient_microvolt_per_K": {"300 K": [676, 479, 289, 137], "600 K": [794, 596, 400, 214], "900 K": [842, 643, 445, 251]}, "seebeck_coefficient_with_scattering_by_density_of_states_microvolt_per_K": {"300 K": [567, 371, 190, 70], "600 K": [706, 508, 314, 150], "900 K": [786, 588, 391, 210]}, "seebeck_coefficient_by_axis_microvolt_per_K": {"best conducting": {"300 K": [646, 449, 261, 119], "600 K": [774, 575, 411, 222], "900 K": [848, 650, 452, 255]}, "second": {"300 K": [700, 502, 307, 146], "600 K": [807, 609, 380, 204], "900 K": [833, 635, 438, 247]}, "third": {"300 K": [701, 504, 313, 150], "600 K": [805, 607, 409, 214], "900 K": [843, 645, 446, 249]}}, "conductivity_over_relaxation_time_1e18_per_ohm_m_s": {"300 K": [0.011, 0.11, 1.1, 9.7], "600 K": [0.0095, 0.095, 0.95, 9.2], "900 K": [0.0087, 0.087, 0.87, 8.5]}, "conductivity_over_relaxation_time_by_axis_1e18_per_ohm_m_s": {"best conducting": {"300 K": [0.014, 0.14, 1.4, 10], "600 K": [0.01, 0.1, 1.0, 10], "900 K": [0.0096, 0.096, 0.96, 9.4]}, "second": {"300 K": [0.0099, 0.1, 1.0, 10], "600 K": [0.01, 0.1, 1.0, 9.2], "900 K": [0.0087, 0.087, 0.86, 8.3]}, "third": {"300 K": [0.0082, 0.082, 0.82, 8.6], "600 K": [0.0084, 0.084, 0.84, 8.3], "900 K": [0.0079, 0.079, 0.78, 7.6]}}, "fermi_level_below_the_valence_band_top_eV": {"300 K": [-0.13, -0.07, 0.0, 0.08], "600 K": [-0.33, -0.21, -0.09, 0.05], "900 K": [-0.56, -0.38, -0.2, -0.01]}, "conductivity_mass_in_electron_masses": {"300 K": [2.6, 2.6, 2.7, 2.9], "600 K": [3.0, 3.0, 3.0, 3.1], "900 K": [3.2, 3.2, 3.3, 3.3]}, "seebeck_mass_in_electron_masses": {"300 K": [4.1, 4.1, 4.3, 5.4], "600 K": [5.1, 5.2, 5.2, 5.4], "900 K": [4.9, 4.9, 4.9, 4.9]}, "highest_power_factor_over_relaxation_time_1e10_W_per_m_K2_s": {"300 K": 18, "600 K": 42, "900 K": 53}, "doping_at_that_power_factor_per_cm3": {"300 K": 1e+21, "600 K": 1e+21, "900 K": 1e+21}, "seebeck_coefficient_at_that_power_factor_microvolt_per_K": {"300 K": 137, "600 K": 214, "900 K": 251}, "gap_of_these_bands_eV": 3.77}, "ground_state": {"method": "r²SCAN", "program": "dft", "energy_above_hull_meV_per_atom": 46, "magnetic_order": "none"}, "notes_on_the_results": {"notes": ["The bands have a gap of 3.77 eV, against a gap of 3.78 eV without spin–orbit coupling.", "Within 0.3 eV of their top, the valence bands have maxima at Γ (one valley), at Γ (one valley, 0.02 eV lower) and at Γ (one valley, 0.10 eV lower).", "The highest power factor is sought among the dopings of 10¹⁷ to 10²¹ per cm³ that give the coefficient the carriers' own sign, and leave the Fermi level within 0.5 eV of the gap. At 300, 600 and 900 K it is still rising at one of those limits."], "on_the_method": {"known_error": "In our only tests with gaps over 1 eV in r²SCAN, on three oxides and TiCoSb, whose gaps reach 2.2 eV, it fell short of all 14 measured coefficients, typically by a third."}}, "run_times": {"this_property": ["r²SCAN+SOC single point with band energies, 3 runs (16 atoms, 63 k-points): from 15 s (bands at 48 k-points) to 27 s (bands at 105 k-points) on 16 vCPUs (AMD EPYC), summing to 59 s.", "BoltzTraP2, band interpolation and Boltzmann transport (16 atoms, 18 bands, 205 irreducible k-points): 11 s on 4 vCPUs (AMD EPYC).", "BoltzTraP2, band interpolation and search for valleys (16 atoms, 18 bands, 205 irreducible k-points): 5 s on 4 vCPUs (AMD EPYC).", "Together these used 17 vCPU-minutes."]}}